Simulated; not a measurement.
{"formula": "Al2CrO5", "space_group": "C2/c", "property": "magnetic ordering temperature, exchange couplings and magnons", "method": {"name": "r²SCAN+U (U = 1 eV on Cr) fit to collinear orders' energies, with a classical Monte Carlo", "program": "The DFT code and UppASD 6.0.2", "known_error": "On oxides and fluorides with a U it was mostly too low, and came within a quarter of the measured ordering temperature for 7 of 9 in our first test but only 1 of 11 in a second, where it gave 0.1 to 2 times the measured one, and it was far too high for a ferromagnetic iodide."}, "notes": ["These values belong to the calculated collinear order, which may well not be the real one, and another order would have others.", "The couplings are from the energies of collinear orders, with the relaxed crystal held. 16 runs were made, in cells of up to 32 atoms. The k-meshes have 72 to 135 points.", "The Curie–Weiss temperature is much rougher than an ordering temperature, and can have the wrong sign where couplings compete.", "A coupling's neighbours are the number of such pairs that an atom of its first site has, on average.", "With the same couplings, quantum spins S would have mean-field and Curie–Weiss temperatures (S + 1)/S times as large as these classical ones.", "With a U the couplings and magnons may still be too strong. Classical spins order too low, which can hide that in the temperature.", "The remaining notes are on the crystal's structure and ground state.", "r²SCAN+U can choose the wrong magnetic order, or give one to a crystal that really has none."], "caution": "Some of these results are doubtful; see the notes after them.", "structure": {"cell": {"a": 9.45, "b": 4.896, "c": 6.751, "beta": 111.66}, "sites": [["Al", "8f", 0.1286, 0.4882, 0.2156], ["Cr", "4a", 0, 0, 0], ["O", "4e", 0, 0.8012, 0.25], ["O", "8f", 0.0843, 0.3472, 0.4467], ["O", "8f", 0.1882, 0.1505, 0.1543]], "relaxed_in": "r²SCAN+U (U = 1 eV on Cr)", "starting_structure": "a calculated one from the Alexandria database"}, "values": {"curie_temperature_K": null, "mean_field_temperature_K": null, "curie_weiss_temperature_K": 46, "model_keeps_the_order": null, "magnon_bandwidth_meV": null, "mean_spins_with_what_they_induce_μB": {"Cr": 2.0}, "chief_couplings": [{"pair": "Cr–Cr", "distance_Å": 3.38, "neighbours": 2, "J_meV": 5.17}, {"pair": "Cr–Cr", "distance_Å": 4.9, "neighbours": 2, "J_meV": -0.89}, {"pair": "Cr–Cr", "distance_Å": 5.29, "neighbours": 4, "J_meV": 0.32}, {"pair": "Cr–Cr", "distance_Å": 5.32, "neighbours": 2, "J_meV": 0.26}, {"pair": "Cr–Cr", "distance_Å": 5.32, "neighbours": 2, "J_meV": 0.18}, {"pair": "Cr–Cr", "distance_Å": 5.95, "neighbours": 4, "J_meV": 0.24}, {"pair": "Cr–Cr", "distance_Å": 6.75, "neighbours": 2, "J_meV": 0.09}]}, "ground_state": {"method": "r²SCAN+U", "program": "dft", "energy_above_hull_meV_per_atom": 50, "magnetic_order": "ferromagnetic", "kind_of_order_is_decided_in_this_method": false}, "notes_on_the_results": {"notes": ["They are fitted to E = −Σ J e·e over pairs of unit vectors, so a positive J favours parallel spins. There are 7 couplings, out to 6.8 Å, which take in those of longer bonds. The fit misses the energies by 0.06 meV per spin, where those energies span 13 meV per spin.", "All of one atom's couplings add up to: Cr +11.9 meV.", "Cooled in UppASD, the model ends in a spiral with a period of about 18 Å, 0.09 meV per spin below this order. That gain is 1.5% of the cooled state's energy. In that state the Cr–Cr pairs at 4.90 Å that are parallel in this order have a mean cosine of −0.14, and the Cr–Cr pairs at 5.95 Å that are parallel in this order have a mean cosine of −0.14. The gain is under twice what the fit misses its own energies by, so it doesn't show which state is really lower.", "In a classical Monte Carlo (UppASD) the cooled state orders at 18 K, against 46 K in mean field. Since that state isn't the collinear order that was calculated, neither of its temperatures is given as a value.", "The remaining notes are on the crystal's structure and ground state.", "The magnetic order is undecided, since the lowest states are too close to rank with confidence.", "The gap depends on the order: in r²SCAN+U and on the same k-points, another state, with opposed spins and no net moment, has a gap that is 0.25 eV wider.", "In our tests on oxides of tetravalent or pentavalent Cr, so narrow a gap in r²SCAN with a U was typically a quarter of HSE06's. So it may be several times too narrow, though the only one that we could set against measurement was too wide."]}, "run_times": {"this_property": ["r²SCAN+U single point, 16 runs (spin-polarised): from 7 s (16 atoms, 135 k-points) to 27 s (32 atoms, 72 k-points) on 16 vCPUs (AMD EPYC), summing to 4.3 min.", "UppASD, classical Heisenberg Monte Carlo temperature scan with the model's ground state (2 spins and 18 couplings per cell, supercells of some thousands of spins): 16 s on 16 vCPUs (AMD EPYC).", "Together these used 73 vCPU-minutes."]}}